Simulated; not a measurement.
{"formula": "CaBe2Ge2", "space_group": "P4/nmm", "property": "orbital make-up of the electronic states", "method": {"name": "r²SCAN, with Löwdin's projections of the states", "program": "our DFT code", "known_error": "In our tests on 61 crystals, our DFT code and VASP agreed within 0.05 eV on a centre and 1 point on a share nine times in ten, but another choice of orbitals often changes a share by 10 to 60% of itself, and typically moves a centre by 0.1 eV, or by 0.3 for an early metal's d and 0.7 for a metal's p."}, "notes": ["Our DFT code projects the states on free atoms' orbitals, made orthogonal by Löwdin's method, and our own script averages over energy, so counts and shares are approximate.", "A shell's centre is the mean energy of the middle 80% of its filled states, over all its element's atoms, and its marks are the means around their 10% and 90% points. Its count includes its share of the bonds, so a formally empty shell has one too.", "Energies are from the Fermi level, and states are counted down to −17 eV. A shell may have gaps between its marks, so its centre is a mean and needn't be a level. Weight in a distant band can pull a mark far out, and the centre too.", "Densities of states are of both spins, and are converged to about 5%, except beside narrow peaks and in dips. Those at the Fermi level are averaged over about 0.1 eV, so beside a steep edge they take in its tail.", "The rest of the states lies in shells that aren't named, such as most elements' outer s, or in no orbital, as between the atoms. Most metals' empty p shells aren't projected on, so their neighbours' counts and shares take in part of that weight.", "The empty d shell of Ca is projected on for the shares, and not for the counts.", "The d shell of Ca is wide enough to take in part of the neighbours' states, so its weight at the Fermi level can be too high."], "structure": {"origin_choice": 2, "cell": {"a": 4.01, "c": 9.846}, "sites": [["Ca", "2c", 0.25, 0.25, 0.2453], ["Be", "2a", 0.75, 0.25, 0], ["Be", "2c", 0.25, 0.25, 0.6352], ["Ge", "2b", 0.75, 0.25, 0.5], ["Ge", "2c", 0.25, 0.25, 0.8677]], "relaxed_in": "r²SCAN", "starting_structure": "a measured one from the Crystallography Open Database"}, "values": {"filled_shells": {"Ge 4s": {"electrons_per_atom": 1.2, "centre_eV": -8.95, "lower_mark_eV": -11.5, "upper_mark_eV": -3.5}, "Ge 4p": {"electrons_per_atom": 3.0, "centre_eV": -3.42, "lower_mark_eV": -6.8, "upper_mark_eV": -1.1}}, "states_at_the_fermi_level_per_eV_per_atom": 0.14, "mean_states_per_eV_per_atom_in_ranges_from_the_fermi_level": {"−1.5 to 0 eV": 0.22, "−0.3 to 0 eV": 0.12, "0 to 0.3 eV": 0.14, "0 to 1.5 eV": 0.16}, "shares_at_the_fermi_level_percent": {"Ge 4p": 56, "Ca 3d": 12, "Ge 4s": 9, "the rest": 24}, "states_at_the_fermi_level_per_eV_per_atom_of_its_element": {"Ca 3d": 0.082, "Ge 4s": 0.031, "Ge 4p": 0.19}}, "ground_state": {"method": "r²SCAN", "program": "our DFT code", "energy_above_hull_meV_per_atom": 28, "magnetic_order": "none"}, "notes_on_the_results": {"notes": ["Within 1.5 eV of the Fermi level the density of states, per eV and atom and averaged over about 0.1 eV, is highest (0.36) at the upper end of that range. Within 1.5 eV of the Fermi level it is lowest (0.089) at +0.55 eV."]}, "run_times": {"this_property": ["Our DFT code, r²SCAN single point with density of states, 2 runs (10 atoms, 324 k-points, 1,792-point k-mesh for the density of states): 11 s each on 16 vCPUs (AMD EPYC).", "Of these, the runs added for the analysis of the shells (methods run: r²SCAN) used 2.9 vCPU-minutes.", "Of these, the runs added for the analysis of the Fermi level (methods run: r²SCAN) used 2.9 vCPU-minutes.", "A calculation may also rest on runs that weren't added for it."]}}